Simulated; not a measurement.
{"formula": "C12H12O2", "space_group": "P2_1/c", "property": "band gap under pressure", "method": {"name": "r²SCAN+rVV10, from cells of slightly less and more volume with the shape and atoms relaxed, at 0 K", "program": "dft", "known_error": "In our tests of r²SCAN on nine mostly stiff crystals without moments, the gap's dE/d ln V was on average 1.0 eV from the measured one and its dE/dP 7 meV per GPa, though a soft crystal's error per GPa can be many times that."}, "notes": ["Its molecules, chains or layers are only weakly bound to one another, so the modulus, and any slope per GPa, is rough.", "The remaining notes are on the crystal's structure and ground state.", "In a crystal of molecules, the gap in r²SCAN+rVV10 was typically 35 to 45% narrower than by G₀W₀ in our tests."], "values": {"gap_slope_with_pressure_meV_per_GPa": -123, "gap_slope_with_log_volume_eV": 1.56, "least_direct_gap_slope_with_log_volume_eV": 1.41, "hydrostatic_bulk_modulus_GPa": 12.7}, "structure": {"cell": {"a": 6.858, "b": 10.06, "c": 6.37, "beta": 93.62}, "sites": [["C", "4e", 0.0389, 0.1429, 0.1779], ["C", "4e", 0.0934, 0.5, 0.0558], ["C", "4e", 0.1158, 0.5737, 0.2471], ["C", "4e", 0.222, 0.1402, 0.2906], ["C", "4e", 0.2504, 0.0709, 0.4756], ["C", "4e", 0.3326, 0.6499, 0.5271], ["H", "4e", 0.0223, 0.199, 0.0331], ["H", "4e", 0.2342, 0.6222, 0.6483], ["H", "4e", 0.3142, 0.7555, 0.4896], ["H", "4e", 0.3419, 0.1942, 0.228], ["H", "4e", 0.3916, 0.0696, 0.5615], ["H", "4e", 0.4827, 0.6291, 0.5826], ["O", "4e", 0.2977, 0.5706, 0.3431]], "relaxed_in": "r²SCAN+rVV10", "starting_structure": "a measured one from the Crystallography Open Database"}, "ground_state": {"method": "r²SCAN+rVV10", "program": "dft", "energy_above_hull_meV_per_atom": 187, "band_gap_eV": 2.79, "magnetic_order": "none"}, "notes_on_the_results": {"notes": ["With 2% less and more volume (steps of 0.02 in ln V), and the shape and atoms relaxed, the pressure changes by +0.27 and −0.24 GPa, which is a bulk modulus of 12.7 GPa. Each 1% of volume changes a by 0.29%, b by 0.38% and c by 0.35%, and the angles too.", "The r²SCAN+rVV10 gap changes by −32 meV when squeezed and by +30 meV when stretched, so dE/d ln V is 1.56 eV and dE/dP is −122.9 meV per GPa.", "The least direct gap changes by −29 meV when squeezed and by +27 meV when stretched, so its dE/d ln V is 1.41 eV and its dE/dP is −111.0 meV per GPa.", "The remaining notes are on the crystal's structure and ground state.", "Its volume ends 6% smaller than in the measured structure from which it began. The calculation leaves out thermal and zero-point expansion."]}, "run_times": {"this_property": ["r²SCAN+rVV10 relaxation in a fixed cell, 9 runs (52 atoms, 90 k-points): from 13 s (1 step) to 49 s (6 steps) on 16 vCPUs (Intel Xeon), summing to 4.5 min.", "r²SCAN+rVV10 single point with band energies, 3 runs (52 atoms, 24 k-points, bands at 35 k-points): 11 to 12 s each on 16 vCPUs (Intel Xeon), summing to 35 s.", "Together these used 82 vCPU-minutes."]}}